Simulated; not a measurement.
{"formula": "BiMn3(BO3)4", "space_group": "C2", "property": "lattice thermal conductivity", "of": {"temperature_K": 600}, "method": {"name": "the phonons' Boltzmann equation with three-phonon, four-phonon and isotope scattering but none by spins, and wave-like tunnelling between branches, on forces from r²SCAN+U", "program": "The DFT code, phono3py 4.13 and FourPhonon 1.3, with our own scripts for the force constants", "known_error": "In our test of r²SCAN near 300 K on 44 crystals that are bonded in three dimensions, it lay typically 13% above single crystals' measured values and 50% above polycrystals', and one in ten was off by a factor of 2. None of those was a metal or a magnet, or held hydrogen."}, "notes": ["The crystal is taken as perfectly ordered, and any mixing of its elements on one kind of site, as in a solid solution, would usually lower the conductivity, and greatly if their masses differ widely.", "The conductivity is a mean over directions, for the perfect lattice as it is at 0 K, whether or not that survives to this temperature.", "The force constants were fitted to the forces in 70 randomly displaced supercells, with Born charges found by perturbation theory with PBEsol+U, on the crystal as relaxed in that, with a U of 3.9 eV on Mn.", "The strongest bonds set the cubic forces' share, which says little of a loosely held atom.", "The carriers' medians are weighted by the heat that each mode carries, and that of the free path needn't be the product of the other two. These medians follow whichever modes still carry the heat, so more scattering can raise them.", "The carriers' speed along a direction is only its part that way, and the figures that name no direction are of the mean.", "Branches are counted from the lowest at each wavevector.", "The phonons' mesh has 350 wavevectors, and a listed mode's share of the heat is that of all its equivalent wavevectors together. The modes nearest Γ also stand for the longer waves that the mesh misses, so their shares, and those of the lowest frequencies, depend on the mesh. The four-phonon rates are sampled at random, so the lifetime and share of a mode that is scattered mostly that way can be far off.", "Tunnelling between branches is in the conductivity, and is left out of the shares of the heat and of the medians.", "An element's sites are numbered in the order in which the structure lists them.", "The heat capacity and the diffusivity too are the vibrations' alone.", "Wavevectors q are in the reciprocal axes of the conventional cell.", "The vibrations are calculated without spin–orbit coupling, which can shift them with such heavy atoms.", "The remaining notes are on the crystal's structure and ground state.", "In our tests on oxides, the gap in r²SCAN with a U missed measured ones by 0.5 eV on average, and was about as often too wide as too narrow.", "r²SCAN+U can choose the wrong magnetic order, or give one to a crystal that really has none.", "With a U, an order of the d orbitals can distort a crystal far more than it really does."], "caution": "The crystal's structure or ground state is in some doubt; see the notes after the results.", "values": {"conductivity_W_per_m_K": 2.5, "conductivity_by_axis_W_per_m_K": {"a": 2.7, "b": 3.2, "c": 1.7}, "principal_conductivities_W_per_m_K": [1.5, 2.7, 3.2], "isotopically_pure_conductivity_W_per_m_K": 2.5, "conductivity_in_100_nm_grains_W_per_m_K": 2.3, "conductivity_by_axis_within_one_100_nm_grain_W_per_m_K": {"a": 2.5, "b": 3.0, "c": 1.5}, "frequency_below_which_heat_is_carried_in_100_nm_grains_cm-1": {"50%": 96, "90%": 415}, "percent_of_heat_by_the_lowest_three_branches_in_100_nm_grains": 48, "lattice_thermal_diffusivity_mm2_per_s": 0.73, "isochoric_heat_capacity_MJ_per_m3_K": 3.43, "heat_carriers": {"median_free_path_nm": 4.7, "median_speed_km_per_s": 2.6, "median_lifetime_ps": 2.5, "percent_of_heat_capacity_that_carries_half_the_heat": 1.5}, "heat_carriers_along_the_best_direction": {"median_speed_km_per_s": 2.1, "median_lifetime_ps": 1.6, "percent_of_heat_capacity_that_carries_half_the_heat": 1.4}, "heat_carriers_along_the_worst_direction": {"median_speed_km_per_s": 1.8, "median_lifetime_ps": 4.3, "percent_of_heat_capacity_that_carries_half_the_heat": 0.27}, "frequency_below_which_heat_is_carried_cm-1": {"50%": 73, "90%": 400}, "percent_of_heat_by_frequency_cm-1": {"0 to 50": 31, "50 to 100": 26, "100 to 150": 13, "150 to 200": 6, "200 to 250": 5, "250 to 300": 5, "300 to 350": 2, "350 to 400": 2, "400 to 450": 4, "450 to 500": 2, "over 500": 4}, "percent_of_heat_by_branch": {"1": 21, "2": 22, "3": 12, "4": 4, "5": 5, "6": 4, "7 to 60": 31}, "modes_that_carry_the_most_heat": [{"branch": 2, "at": "q = (0, 0, 1/7)", "equivalent_wavevectors": 2, "frequency_cm-1": 26, "speed_km_per_s": 3.0, "lifetime_ps": 32, "percent_of_heat": 3.5}, {"branch": 3, "at": "q = (0, 1/5, 0)", "equivalent_wavevectors": 2, "frequency_cm-1": 56, "speed_km_per_s": 5.9, "lifetime_ps": 6.2, "percent_of_heat": 2.4}, {"branch": 1, "at": "q = (1/5, 0, 0)", "equivalent_wavevectors": 2, "frequency_cm-1": 30, "speed_km_per_s": 3.3, "lifetime_ps": 15, "percent_of_heat": 2.3}, {"branch": 1, "at": "q = (0, 0, 1/7)", "equivalent_wavevectors": 2, "frequency_cm-1": 21, "speed_km_per_s": 2.7, "lifetime_ps": 26, "percent_of_heat": 2.3}, {"branch": 1, "at": "q = (0, 1/5, 0)", "equivalent_wavevectors": 2, "frequency_cm-1": 18, "speed_km_per_s": 2.6, "lifetime_ps": 29, "percent_of_heat": 2.0}, {"branch": 3, "at": "q = (1/5, 0, 0)", "equivalent_wavevectors": 2, "frequency_cm-1": 60, "speed_km_per_s": 5.2, "lifetime_ps": 5.3, "percent_of_heat": 2.0}, {"branch": 2, "at": "q = (0, 1/5, 0)", "equivalent_wavevectors": 2, "frequency_cm-1": 29, "speed_km_per_s": 3.8, "lifetime_ps": 12, "percent_of_heat": 2.0}, {"branch": 1, "at": "q = (0, 1/5, 1/7)", "equivalent_wavevectors": 4, "frequency_cm-1": 37, "speed_km_per_s": 3.1, "lifetime_ps": 9.8, "percent_of_heat": 1.9}], "heat_capacity_weighted_anharmonic_linewidth_percent_of_frequency": 3.8, "cubic_forces_at_classical_thermal_displacements_percent_of_harmonic": 19, "four_phonon_percent_of_heat_carrying_phonons_scattering": 15, "tunnelling_percent_of_conductivity": 32}, "structure": {"cell": {"a": 7.41, "b": 9.269, "c": 6.497, "beta": 113.15}, "sites": [["Bi", "2a", 0, 0, 0], ["Mn", "2a", 0, 0.4293, 0], ["Mn", "4c", 0.2195, 0.7622, 0.541], ["B", "2b", 0, 0.043, 0.5], ["B", "2b", 0, 0.4779, 0.5], ["B", "4c", 0.2174, 0.7169, 0.0546], ["O", "2b", 0, 0.6291, 0.5], ["O", "2b", 0, 0.8941, 0.5], ["O", "4c", 0.0871, 0.4104, 0.3761], ["O", "4c", 0.092, 0.1101, 0.381], ["O", "4c", 0.161, 0.7973, 0.195], ["O", "4c", 0.1959, 0.2787, 0.0762], ["O", "4c", 0.2, 0.5683, 0.038]], "relaxed_in": "r²SCAN+U (U = 1.7 eV on Mn)", "starting_structure": "a calculated one from the Alexandria database"}, "ground_state": {"method": "r²SCAN+U", "program": "dft", "energy_above_hull_meV_per_atom": 24, "magnetic_order": "ferrimagnetic", "kind_of_order_is_decided_in_this_method": false}, "notes_on_the_results": {"notes": ["The direction of the lowest principal value lies 1° from the normal to a and b.", "The forces are those of the ferrimagnetic state that was calculated, at 0 K. Its spins or orbitals then have less symmetry than the crystal, so the fit averages the force constants over their domains, and misses the harmonic forces by 1.1%. Heat that the spins carry is left out, and so is their scattering of phonons. That scattering would lower the lattice's part, above all where the spins are disordered. In our test at 300 K, MnF₂, MnO and MnTe, and NiO and Fe₂O₃ with a U, came out at 0.7 to 1.4 times their measured conductivities, but Cr₂O₃ at 3.4 times.", "The conductivity would be 13% higher without four-phonon scattering, and unchanged in the relaxation-time approximation.", "Our own correction for the longest sound waves, which phono3py's mesh samples poorly, gives 9% of the conductivity.", "The grains' walls are taken to scatter every phonon. The conductivity in grains includes 0.82 W/(m K) of tunnelling, which was calculated again with the walls' scattering added to the modes' widths. The values by axis within one grain include tunnelling.", "Tunnelling isn't calculated again for the mean values without four-phonon scattering and with one isotope of each element, but is held at 0.81 W/(m K).", "By the fitted force constants, the lowest optical mode at Γ is 70 cm⁻¹, with 46% of its kinetic energy on Bi, 33% on O and 18% on Mn (12% on Mn2); and the lowest mode of the waves that double the cell, at q = (0, 0, 1/2), is 56 cm⁻¹, moving the atoms mostly along a, with 75% of its kinetic energy on Bi and 13% on O. A mode can be low because its atoms are heavy, so these shares needn't show which atom is held most loosely.", "A separate calculation of its harmonic spectrum, by frozen waves, found no imaginary mode at its own wavevectors.", "The remaining notes are on the crystal's structure and ground state.", "The crystal's relaxation began in space group R32 with 20 atoms in the primitive cell, and didn't keep that symmetry.", "The magnetic order is undecided, since most of the net moment is that of Mn spins, alone or in chains or layers, on which the other spins' couplings largely cancel, and no order was obtained that differs only in that these alternate.", "Against the structure on which the magnetic orders were first compared, the lowest one's relaxation strains the crystal by up to 6.3% and shifts atoms by up to 0.14 Å."]}, "run_times": {"this_property": ["Drawing of randomly displaced supercells: 5 s on 4 vCPUs (Intel Xeon).", "r²SCAN+U single point, 74 runs (spin-polarised): from 35 s (120 atoms, 6 k-points) to 3.8 min (120 atoms, 12 k-points) on 16 vCPUs, summing to 2.1 h.", "PBEsol+U single point, 4 runs (spin-polarised): from 18 s (40 atoms, 24 k-points) to 77 s (40 atoms, 100 k-points) on 16 vCPUs (AMD EPYC), summing to 2.4 min.", "PBEsol+U search for the lowest filling of the orbitals (40 atoms, 9 k-points, spin-polarised, light settings): 47 s on 4 vCPUs (AMD EPYC).", "PBEsol+U relaxation (40 atoms, 24 k-points, spin-polarised, 7 steps): 41 s on 16 vCPUs (AMD EPYC).", "PBEsol+U single point with band energies, 3 runs (20 atoms, 216 k-points, spin-polarised): from 26 s (bands at 15 k-points) to 62 s (bands at 199 k-points) on 16 vCPUs (AMD EPYC), summing to 2.1 min.", "PBEsol+U DFPT permittivity and Born charges with their ground state (20 atoms, 120 k-points, further k-points of its own for the field's response, spin-polarised): 75 s on 16 vCPUs (AMD EPYC).", "phono3py and FourPhonon, phonon Boltzmann transport with three-phonon scattering and randomly sampled four-phonon processes, after a fit of force constants to given forces (20 atoms, 350 three-phonon q-points): 12 min on 16 vCPUs (AMD EPYC).", "Together these used 39 vCPU-hours."]}}